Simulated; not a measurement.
{"formula": "Ca3Ga4O9", "space_group": "Cmm2", "property": "Raman spectrum", "method": {"name": "harmonic modes at Γ, from force constants, Born charges and Raman tensors by perturbation theory in r²SCAN, with Placzek's formula for a powder's areas at 532 nm and 300 K, off resonance", "program": "The DFT code, with our own scripts for the modes, their symmetries and their areas", "known_error": "In our tests on 40 insulators, half of 110 measured Raman lines were met within 1.4%, and nine in ten within 7%; the line of largest area was the one that is measured strongest in 8 of 10 crystals (whose spectra we took from memory), and no efficiency was set against a measured one."}, "notes": ["Strongest means of largest area. Widths aren't calculated, and a narrow line may stand taller.", "Only a few kinds of bond are examined in naming a mode's motion, so it may also stretch others.", "The remaining notes are on the crystal's structure and ground state.", "The gap in r²SCAN is typically 20 to 30% too narrow, by our tests."], "caution": "Some of these results are doubtful; see the notes after them.", "values": {"lines_allowed_by_symmetry": 141, "strongest_line_cm-1": 701, "strongest_line_percent_of_area": 6, "strongest_line_efficiency_1e-9_per_cm_per_sr": 13, "total_efficiency_1e-9_per_cm_per_sr": 220, "lines": [{"frequency_cm-1": 60, "symmetry": "A2", "area_percent_of_strongest": 3, "kinetic_energy_and_motion": "Ca 55%, Ga 26%, O 20%"}, {"frequency_cm-1": 72, "symmetry": "B2", "area_percent_of_strongest": 4, "kinetic_energy_and_motion": "Ga 39%, O 35%, Ca 26%"}, {"frequency_cm-1": 82, "symmetry": "B1", "area_percent_of_strongest": 15, "kinetic_energy_and_motion": "Ga 42%, O 37%, Ca 21%"}, {"frequency_cm-1": 88, "symmetry": "B1", "area_percent_of_strongest": 2, "kinetic_energy_and_motion": "Ga 41%, Ca 39%, O 21%"}, {"frequency_cm-1": 88, "symmetry": "A2", "area_percent_of_strongest": "<1", "kinetic_energy_and_motion": "Ga 66%, O 24%"}, {"frequency_cm-1": 89, "symmetry": "B2", "area_percent_of_strongest": 24, "kinetic_energy_and_motion": "Ga 54%, O 26%, Ca 20%"}, {"frequency_cm-1": 92, "symmetry": "A1", "area_percent_of_strongest": 6, "kinetic_energy_and_motion": "Ga 47%, Ca 27%, O 25%"}, {"frequency_cm-1": 98, "symmetry": "A2", "area_percent_of_strongest": 15, "kinetic_energy_and_motion": "O 38%, Ca 32%, Ga 30%"}, {"frequency_cm-1": 108, "symmetry": "B1", "area_percent_of_strongest": 2, "kinetic_energy_and_motion": "Ca 53%, Ga 25%, O 22%"}, {"frequency_cm-1": 109, "symmetry": "A1", "area_percent_of_strongest": 6, "kinetic_energy_and_motion": "Ga 63%, O 24%"}, {"frequency_cm-1": 113, "symmetry": "A2", "area_percent_of_strongest": 2, "kinetic_energy_and_motion": "Ga 57%, Ca 24%, O 19%"}, {"frequency_cm-1": 115, "symmetry": "B1", "area_percent_of_strongest": 7, "kinetic_energy_and_motion": "Ca 50%, Ga 32%, O 18%"}, {"frequency_cm-1": 117, "symmetry": "A2", "area_percent_of_strongest": 6, "kinetic_energy_and_motion": "Ca 42%, Ga 40%, O 18%"}, {"frequency_cm-1": 121, "symmetry": "B1", "area_percent_of_strongest": 32, "kinetic_energy_and_motion": "Ga 44%, O 31%, Ca 25%"}, {"frequency_cm-1": 122, "symmetry": "B2", "area_percent_of_strongest": 16, "kinetic_energy_and_motion": "Ca 43%, Ga 33%, O 24%"}, {"frequency_cm-1": 123, "symmetry": "A1", "area_percent_of_strongest": 3, "kinetic_energy_and_motion": "Ga 57%, O 22%, Ca 21%"}, {"frequency_cm-1": 125, "symmetry": "B2", "area_percent_of_strongest": 12, "kinetic_energy_and_motion": "Ga 43%, Ca 39%, O 18%"}, {"frequency_cm-1": 131, "symmetry": "B2", "area_percent_of_strongest": "<1", "kinetic_energy_and_motion": "O 44%, Ga 32%, Ca 23%"}, {"frequency_cm-1": 132, "symmetry": "B1", "area_percent_of_strongest": 4, "kinetic_energy_and_motion": "Ga 44%, Ca 30%, O 26%"}, {"frequency_cm-1": 140, "symmetry": "A1", "area_percent_of_strongest": 44, "kinetic_energy_and_motion": "Ca 65%, O 18%, Ga 17%"}, {"frequency_cm-1": 142, "symmetry": "A2", "area_percent_of_strongest": 1, "kinetic_energy_and_motion": "Ga 52%, Ca 36%"}, {"frequency_cm-1": 150, "symmetry": "B2", "area_percent_of_strongest": 4, "kinetic_energy_and_motion": "Ca 57%, Ga 29%"}, {"frequency_cm-1": 158, "symmetry": "B1", "area_percent_of_strongest": "<1", "kinetic_energy_and_motion": "Ga 41%, Ca 36%, O 23%"}, {"frequency_cm-1": 159, "symmetry": "A1", "area_percent_of_strongest": 3, "kinetic_energy_and_motion": "Ga 54%, O 39%"}, {"frequency_cm-1": 162, "symmetry": "B2", "area_percent_of_strongest": "<1", "kinetic_energy_and_motion": "Ca 49%, Ga 36%, O 15%"}, {"frequency_cm-1": 163, "symmetry": "A2", "area_percent_of_strongest": "<1", "kinetic_energy_and_motion": "Ca 58%, Ga 25%, O 17%"}, {"frequency_cm-1": 170, "symmetry": "B2", "area_percent_of_strongest": "<1", "kinetic_energy_and_motion": "Ga 47%, Ca 27%, O 25%"}, {"frequency_cm-1": 172, "symmetry": "A2", "area_percent_of_strongest": "<1", "kinetic_energy_and_motion": "Ga 71%, O 24%"}, {"frequency_cm-1": 174, "symmetry": "B1", "area_percent_of_strongest": 8, "kinetic_energy_and_motion": "Ga 35%, Ca 35%, O 30%"}, {"frequency_cm-1": 177, "symmetry": "A2", "area_percent_of_strongest": "<1", "kinetic_energy_and_motion": "Ca 45%, Ga 34%, O 21%"}, {"frequency_cm-1": 179, "symmetry": "A1", "area_percent_of_strongest": 14, "kinetic_energy_and_motion": "Ca 50%, Ga 25%, O 25%"}, {"frequency_cm-1": 180, "symmetry": "A1", "area_percent_of_strongest": 4, "kinetic_energy_and_motion": "Ga 47%, O 29%, Ca 24%"}, {"frequency_cm-1": 182, "symmetry": "B2", "area_percent_of_strongest": 12, "kinetic_energy_and_motion": "Ga 44%, Ca 29%, O 27%"}, {"frequency_cm-1": 182, "symmetry": "B1", "area_percent_of_strongest": 4, "kinetic_energy_and_motion": "Ga 53%, O 28%, Ca 19%"}, {"frequency_cm-1": 184, "symmetry": "A1", "area_percent_of_strongest": 30, "kinetic_energy_and_motion": "Ca 55%, Ga 29%, O 17%"}, {"frequency_cm-1": 185, "symmetry": "B2", "area_percent_of_strongest": 8, "kinetic_energy_and_motion": "Ga 57%, Ca 30%"}, {"frequency_cm-1": 188, "symmetry": "A2", "area_percent_of_strongest": "<1", "kinetic_energy_and_motion": "Ga 57%, O 36%"}, {"frequency_cm-1": 193, "symmetry": "B2", "area_percent_of_strongest": 6, "kinetic_energy_and_motion": "Ca 39%, Ga 35%, O 25%"}, {"frequency_cm-1": 195, "symmetry": "B1", "area_percent_of_strongest": 7, "kinetic_energy_and_motion": "O 38%, Ga 31%, Ca 31%"}, {"frequency_cm-1": 195, "symmetry": "A1", "area_percent_of_strongest": 1, "kinetic_energy_and_motion": "Ga 62%, Ca 25%"}, {"frequency_cm-1": 196, "symmetry": "B1", "area_percent_of_strongest": 4, "kinetic_energy_and_motion": "Ga 68%, O 27%"}, {"frequency_cm-1": 202, "symmetry": "B2", "area_percent_of_strongest": "<1", "kinetic_energy_and_motion": "Ga 62%, O 27%"}, {"frequency_cm-1": 205, "symmetry": "A2", "area_percent_of_strongest": 27, "kinetic_energy_and_motion": "O 74%"}, {"frequency_cm-1": 211, "symmetry": "B1", "area_percent_of_strongest": 7, "kinetic_energy_and_motion": "Ga 51%, O 41%"}, {"frequency_cm-1": 214, "symmetry": "A1", "area_percent_of_strongest": 2, "kinetic_energy_and_motion": "Ga 58%, O 26%, Ca 16%"}, {"frequency_cm-1": 218, "symmetry": "B2", "area_percent_of_strongest": 3, "kinetic_energy_and_motion": "Ga 43%, O 33%, Ca 24%"}, {"frequency_cm-1": 220, "symmetry": "A2", "area_percent_of_strongest": "<1", "kinetic_energy_and_motion": "Ga 49%, O 38%"}, {"frequency_cm-1": 220, "symmetry": "A1", "area_percent_of_strongest": 3, "kinetic_energy_and_motion": "Ga 40%, O 35%, Ca 26%"}, {"frequency_cm-1": 223, "symmetry": "B1", "area_percent_of_strongest": "<1", "kinetic_energy_and_motion": "Ca 52%, O 25%, Ga 23%"}, {"frequency_cm-1": 227, "symmetry": "B2", "area_percent_of_strongest": 4, "kinetic_energy_and_motion": "O 41%, Ca 39%, Ga 21%"}, {"frequency_cm-1": 227, "symmetry": "B1", "area_percent_of_strongest": 11, "kinetic_energy_and_motion": "Ga 48%, O 36%, Ca 16%"}, {"frequency_cm-1": 230, "symmetry": "A2", "area_percent_of_strongest": "<1", "kinetic_energy_and_motion": "O 53%, Ga 28%, Ca 19%"}, {"frequency_cm-1": 231, "symmetry": "A1", "area_percent_of_strongest": 3, "kinetic_energy_and_motion": "Ca 47%, O 28%, Ga 25%"}, {"frequency_cm-1": 234, "symmetry": "A2", "area_percent_of_strongest": "<1", "kinetic_energy_and_motion": "O 67%, Ga 24%"}, {"frequency_cm-1": 235, "symmetry": "A1", "area_percent_of_strongest": 11, "kinetic_energy_and_motion": "Ca 58%, O 21%, Ga 21%"}, {"frequency_cm-1": 236, "symmetry": "B2", "area_percent_of_strongest": 18, "kinetic_energy_and_motion": "O 62%, Ga 21%, Ca 18%"}, {"frequency_cm-1": 242, "symmetry": "B1", "area_percent_of_strongest": 13, "kinetic_energy_and_motion": "O 56%, Ca 36%"}, {"frequency_cm-1": 243, "symmetry": "A1", "area_percent_of_strongest": 11, "kinetic_energy_and_motion": "Ca 45%, Ga 31%, O 24%"}, {"frequency_cm-1": 243, "symmetry": "B2", "area_percent_of_strongest": 38, "kinetic_energy_and_motion": "O 63%, Ca 21%, Ga 16%"}, {"frequency_cm-1": 245, "symmetry": "A2", "area_percent_of_strongest": 7, "kinetic_energy_and_motion": "O 59%, Ga 22%, Ca 18%"}, {"frequency_cm-1": 246, "symmetry": "B1", "area_percent_of_strongest": 27, "kinetic_energy_and_motion": "Ca 45%, O 43%"}, {"frequency_cm-1": 251, "symmetry": "A1", "area_percent_of_strongest": 11, "kinetic_energy_and_motion": "O 42%, Ca 38%, Ga 20%"}, {"frequency_cm-1": 255, "symmetry": "B1", "area_percent_of_strongest": 4, "kinetic_energy_and_motion": "O 40%, Ga 32%, Ca 27%"}, {"frequency_cm-1": 257, "symmetry": "B2", "area_percent_of_strongest": 6, "kinetic_energy_and_motion": "Ca 58%, O 34%"}, {"frequency_cm-1": 263, "symmetry": "A1", "area_percent_of_strongest": 5, "kinetic_energy_and_motion": "O 38%, Ga 34%, Ca 28%"}, {"frequency_cm-1": 271, "symmetry": "A1", "area_percent_of_strongest": 10, "kinetic_energy_and_motion": "O 58%, Ca 32%"}, {"frequency_cm-1": 279, "symmetry": "A1", "area_percent_of_strongest": 5, "kinetic_energy_and_motion": "Ca 46%, O 36%, Ga 18%"}, {"frequency_cm-1": 281, "symmetry": "B2", "area_percent_of_strongest": "<1", "kinetic_energy_and_motion": "O 66%, Ca 21%"}, {"frequency_cm-1": 282, "symmetry": "A2", "area_percent_of_strongest": "<1", "kinetic_energy_and_motion": "Ca 45%, O 39%, Ga 16%"}, {"frequency_cm-1": 288, "symmetry": "B1", "area_percent_of_strongest": 20, "kinetic_energy_and_motion": "O 64%, Ca 20%, Ga 16%"}, {"frequency_cm-1": 291, "symmetry": "A1", "area_percent_of_strongest": 27, "kinetic_energy_and_motion": "Ca 52%, O 30%, Ga 18%"}, {"frequency_cm-1": 303, "symmetry": "B1", "area_percent_of_strongest": 3, "kinetic_energy_and_motion": "O 61%, Ca 25%"}, {"frequency_cm-1": 309, "symmetry": "B2", "area_percent_of_strongest": 2, "kinetic_energy_and_motion": "O 76%, Ca 19%"}, {"frequency_cm-1": 311, "symmetry": "B1", "area_percent_of_strongest": 4, "kinetic_energy_and_motion": "Ca 56%, O 28%, Ga 16%"}, {"frequency_cm-1": 324, "symmetry": "B2", "area_percent_of_strongest": 3, "kinetic_energy_and_motion": "O 65%, Ca 28%"}, {"frequency_cm-1": 324, "symmetry": "A1", "area_percent_of_strongest": 3, "kinetic_energy_and_motion": "O 59%, Ca 27%"}, {"frequency_cm-1": 333, "symmetry": "A1", "area_percent_of_strongest": 8, "kinetic_energy_and_motion": "O 71%, Ca 19%"}, {"frequency_cm-1": 333, "symmetry": "A2", "area_percent_of_strongest": 2, "kinetic_energy_and_motion": "O 41%, Ca 34%, Ga 26%"}, {"frequency_cm-1": 344, "symmetry": "B2", "area_percent_of_strongest": 10, "kinetic_energy_and_motion": "O 66%, Ga 19%"}, {"frequency_cm-1": 349, "symmetry": "B1", "area_percent_of_strongest": 11, "kinetic_energy_and_motion": "O 85%"}, {"frequency_cm-1": 350, "symmetry": "A1", "area_percent_of_strongest": 2, "kinetic_energy_and_motion": "O 60%, Ga 20%, Ca 20%"}, {"frequency_cm-1": 351, "symmetry": "A2", "area_percent_of_strongest": 3, "kinetic_energy_and_motion": "O 77%"}, {"frequency_cm-1": 359, "symmetry": "B2", "area_percent_of_strongest": 12, "kinetic_energy_and_motion": "O 73%"}, {"frequency_cm-1": 361, "symmetry": "A2", "area_percent_of_strongest": 2, "kinetic_energy_and_motion": "O 67%, Ga 24%"}, {"frequency_cm-1": 373, "symmetry": "B1", "area_percent_of_strongest": 2, "kinetic_energy_and_motion": "O 88%"}, {"frequency_cm-1": 382, "symmetry": "B2", "area_percent_of_strongest": 7, "kinetic_energy_and_motion": "O 75%, Ga 21%"}, {"frequency_cm-1": 383, "symmetry": "A1", "area_percent_of_strongest": 53, "kinetic_energy_and_motion": "O 73%, Ga 19%"}, {"frequency_cm-1": 403, "symmetry": "A2", "area_percent_of_strongest": 5, "kinetic_energy_and_motion": "O 86%"}, {"frequency_cm-1": 410, "symmetry": "A1", "area_percent_of_strongest": 4, "kinetic_energy_and_motion": "O 78%"}, {"frequency_cm-1": 411, "symmetry": "B1", "area_percent_of_strongest": 1, "kinetic_energy_and_motion": "O 76%"}, {"frequency_cm-1": 419, "symmetry": "A1", "area_percent_of_strongest": 84, "kinetic_energy_and_motion": "O 79%, Ga 18%"}, {"frequency_cm-1": 423, "symmetry": "B2", "area_percent_of_strongest": 8, "kinetic_energy_and_motion": "O 86%"}, {"frequency_cm-1": 429, "symmetry": "B2", "area_percent_of_strongest": 3, "kinetic_energy_and_motion": "O 79%"}, {"frequency_cm-1": 433, "symmetry": "B1", "area_percent_of_strongest": 1, "kinetic_energy_and_motion": "O 88%"}, {"frequency_cm-1": 454, "symmetry": "A1", "area_percent_of_strongest": 24, "kinetic_energy_and_motion": "O 91%"}, {"frequency_cm-1": 481, "symmetry": "A2", "area_percent_of_strongest": 1, "kinetic_energy_and_motion": "O 85%; stretches Ga–O"}, {"frequency_cm-1": 486, "symmetry": "A1", "area_percent_of_strongest": 10, "kinetic_energy_and_motion": "O 87%; stretches Ga–O"}, {"frequency_cm-1": 493, "symmetry": "B2", "area_percent_of_strongest": "<1", "kinetic_energy_and_motion": "O 83%, Ga 17%; stretches Ga–O"}, {"frequency_cm-1": 502, "symmetry": "B1", "area_percent_of_strongest": 3, "kinetic_energy_and_motion": "O 80%, Ga 20%; stretches Ga–O"}, {"frequency_cm-1": 504, "symmetry": "A2", "area_percent_of_strongest": "<1", "kinetic_energy_and_motion": "O 86%; stretches Ga–O"}, {"frequency_cm-1": 508, "symmetry": "A1", "area_percent_of_strongest": 7, "kinetic_energy_and_motion": "O 80%, Ga 20%; stretches Ga–O"}, {"frequency_cm-1": 508, "symmetry": "B1", "area_percent_of_strongest": 5, "kinetic_energy_and_motion": "O 87%; stretches Ga–O"}, {"frequency_cm-1": 510, "symmetry": "A2", "area_percent_of_strongest": 2, "kinetic_energy_and_motion": "O 79%, Ga 21%; stretches Ga–O"}, {"frequency_cm-1": 515, "symmetry": "B2", "area_percent_of_strongest": 1, "kinetic_energy_and_motion": "O 79%, Ga 21%; stretches Ga–O"}, {"frequency_cm-1": 517, "symmetry": "A1", "area_percent_of_strongest": 64, "kinetic_energy_and_motion": "O 77%, Ga 22%; stretches Ga–O"}, {"frequency_cm-1": 519, "symmetry": "B1", "area_percent_of_strongest": 14, "kinetic_energy_and_motion": "O 85%; stretches Ga–O"}, {"frequency_cm-1": 526, "symmetry": "A2", "area_percent_of_strongest": "<1", "kinetic_energy_and_motion": "O 89%; stretches Ga–O"}, {"frequency_cm-1": 526, "symmetry": "A1", "area_percent_of_strongest": 6, "kinetic_energy_and_motion": "O 84%, Ga 15%; stretches Ga–O"}, {"frequency_cm-1": 530, "symmetry": "B1", "area_percent_of_strongest": 5, "kinetic_energy_and_motion": "O 78%, Ga 21%; stretches Ga–O"}, {"frequency_cm-1": 530, "symmetry": "B2", "area_percent_of_strongest": 16, "kinetic_energy_and_motion": "O 90%; stretches Ga–O"}, {"frequency_cm-1": 534, "symmetry": "A1", "area_percent_of_strongest": 78, "kinetic_energy_and_motion": "O 79%, Ga 20%; stretches Ga–O"}, {"frequency_cm-1": 552, "symmetry": "B2", "area_percent_of_strongest": 32, "kinetic_energy_and_motion": "O 83%, Ga 16%; stretches Ga–O"}, {"frequency_cm-1": 556, "symmetry": "B1", "area_percent_of_strongest": 12, "kinetic_energy_and_motion": "O 83%, Ga 16%; stretches Ga–O"}, {"frequency_cm-1": 557, "symmetry": "A1", "area_percent_of_strongest": 56, "kinetic_energy_and_motion": "O 83%, Ga 16%; stretches Ga–O"}, {"frequency_cm-1": 561, "symmetry": "A2", "area_percent_of_strongest": 3, "kinetic_energy_and_motion": "O 86%; stretches Ga–O"}, {"frequency_cm-1": 581, "symmetry": "A1", "area_percent_of_strongest": 29, "kinetic_energy_and_motion": "O 84%; stretches Ga–O"}, {"frequency_cm-1": 584, "symmetry": "B2", "area_percent_of_strongest": 9, "kinetic_energy_and_motion": "O 87%; stretches Ga–O"}, {"frequency_cm-1": 600, "symmetry": "B1", "area_percent_of_strongest": 8, "kinetic_energy_and_motion": "O 88%; stretches Ga–O"}, {"frequency_cm-1": 637, "symmetry": "A2", "area_percent_of_strongest": "<1", "kinetic_energy_and_motion": "O 87%; stretches Ga–O"}, {"frequency_cm-1": 655, "symmetry": "B1", "area_percent_of_strongest": "<1", "kinetic_energy_and_motion": "O 88%; stretches Ga–O"}, {"frequency_cm-1": 661, "symmetry": "B2", "area_percent_of_strongest": 15, "kinetic_energy_and_motion": "O 87%; stretches Ga–O"}, {"frequency_cm-1": 662, "symmetry": "B1", "area_percent_of_strongest": 28, "kinetic_energy_and_motion": "O 89%; stretches Ga–O"}, {"frequency_cm-1": 666, "symmetry": "A1", "area_percent_of_strongest": 50, "kinetic_energy_and_motion": "O 89%; stretches Ga–O"}, {"frequency_cm-1": 669, "symmetry": "A2", "area_percent_of_strongest": "<1", "kinetic_energy_and_motion": "O 88%; stretches Ga–O"}, {"frequency_cm-1": 672, "symmetry": "B2", "area_percent_of_strongest": 28, "kinetic_energy_and_motion": "O 89%; stretches Ga–O"}, {"frequency_cm-1": 675, "symmetry": "A1", "area_percent_of_strongest": 64, "kinetic_energy_and_motion": "O 90%; stretches Ga–O"}, {"frequency_cm-1": 684, "symmetry": "A2", "area_percent_of_strongest": "<1", "kinetic_energy_and_motion": "O 89%; stretches Ga–O"}, {"frequency_cm-1": 685, "symmetry": "B1", "area_percent_of_strongest": 16, "kinetic_energy_and_motion": "O 89%; stretches Ga–O"}, {"frequency_cm-1": 688, "symmetry": "B2", "area_percent_of_strongest": 8, "kinetic_energy_and_motion": "O 89%; stretches Ga–O"}, {"frequency_cm-1": 689, "symmetry": "B1", "area_percent_of_strongest": 2, "kinetic_energy_and_motion": "O 90%; stretches Ga–O"}, {"frequency_cm-1": 698, "symmetry": "A1", "area_percent_of_strongest": 35, "kinetic_energy_and_motion": "O 89%; stretches Ga–O"}, {"frequency_cm-1": 701, "symmetry": "A1", "area_percent_of_strongest": 100, "kinetic_energy_and_motion": "O 88%; stretches Ga–O"}, {"frequency_cm-1": 709, "symmetry": "B2", "area_percent_of_strongest": 21, "kinetic_energy_and_motion": "O 91%; stretches Ga–O"}, {"frequency_cm-1": 727, "symmetry": "B1", "area_percent_of_strongest": 3, "kinetic_energy_and_motion": "O 93%; stretches Ga–O"}, {"frequency_cm-1": 736, "symmetry": "B2", "area_percent_of_strongest": 3, "kinetic_energy_and_motion": "O 94%; stretches Ga–O"}, {"frequency_cm-1": 743, "symmetry": "A1", "area_percent_of_strongest": 8, "kinetic_energy_and_motion": "O 90%; stretches Ga–O"}, {"frequency_cm-1": 743, "symmetry": "A2", "area_percent_of_strongest": 2, "kinetic_energy_and_motion": "O 90%; stretches Ga–O"}, {"frequency_cm-1": 753, "symmetry": "A1", "area_percent_of_strongest": 46, "kinetic_energy_and_motion": "O 93%; stretches Ga–O"}, {"frequency_cm-1": 762, "symmetry": "A2", "area_percent_of_strongest": "<1", "kinetic_energy_and_motion": "O 92%; stretches Ga–O"}, {"frequency_cm-1": 784, "symmetry": "B1", "area_percent_of_strongest": "<1", "kinetic_energy_and_motion": "O 92%; stretches Ga–O"}, {"frequency_cm-1": 784, "symmetry": "B2", "area_percent_of_strongest": 2, "kinetic_energy_and_motion": "O 90%; stretches Ga–O"}], "optical_modes_by_where_symmetry_allows_them": {"Raman": "30A2", "Raman and infrared": "39A1 + 36B1 + 36B2"}, "mean_electronic_permittivity": 3.28}, "structure": {"cell": {"a": 14.346, "b": 16.776, "c": 5.309}, "sites": [["Ca", "2a", 0, 0, 0], ["Ca", "4d", 0.2401, 0, 0.0519], ["Ca", "4e", 0, 0.4022, 0.0957], ["Ca", "8f", 0.1295, 0.2097, 0.0381], ["Ga", "4d", 0.3878, 0, 0.6121], ["Ga", "4e", 0, 0.2624, 0.532], ["Ga", "8f", 0.1088, 0.0941, 0.5148], ["Ga", "8f", 0.2005, 0.3346, 0.5649], ["O", "2b", 0, 0.5, 0.7802], ["O", "4c", 0.25, 0.25, 0.761], ["O", "4d", 0.1021, 0, 0.343], ["O", "4d", 0.3914, 0, 0.2728], ["O", "4e", 0, 0.1543, 0.4038], ["O", "4e", 0, 0.2718, 0.869], ["O", "8f", 0.1006, 0.3048, 0.3645], ["O", "8f", 0.1133, 0.0899, 0.8505], ["O", "8f", 0.1697, 0.4149, 0.7782], ["O", "8f", 0.207, 0.1393, 0.3412]], "relaxed_in": "r²SCAN", "starting_structure": "a measured one from the Crystallography Open Database"}, "ground_state": {"method": "r²SCAN", "program": "dft", "energy_above_hull_meV_per_atom": 0, "magnetic_order": "none"}, "notes_on_the_results": {"notes": ["The line at 419 cm⁻¹ is 84% as strong as the strongest, so a small error could make them change places.", "In the vibration at 701 cm⁻¹, with the largest move of an atom taken as 0.1 Å, the first-order changes of length include −0.04 to +0.12 Å for Ga–O (1.78 to 1.95 Å long, and changing most at 1.78) and −0.04 to +0.01 Å for Ca–O (2.25 to 2.61 Å long, and changing most at 2.25).", "For the three strongest lines, the sites with at least 15% of the kinetic energy are: O8 (62%) in the A1 line at 701 cm⁻¹; O7 (22%), O3 (16%) and O10 (16%) in the A1 line at 419 cm⁻¹; O9 (59%) in the A1 line at 534 cm⁻¹. An element's sites are numbered in the structure's order.", "Polar modes are given at their transverse frequencies, with only the Raman area that is scattered within about 15 cm⁻¹ of those. Their longitudinal and oblique waves scatter at other frequencies, up to 791 cm⁻¹, and are left out of the lines, the total and the shares.", "A separate calculation of its harmonic spectrum, by frozen waves, found no imaginary mode at its own wavevectors."]}, "run_times": {"this_property": ["r²SCAN DFPT Γ-point phonons, permittivity and Born charges with their ground state (48 atoms, 16 k-points, further k-points of its own for the field's response): 6.8 min on 16 vCPUs (AMD EPYC).", "r²SCAN DFPT Raman tensors and χ⁽²⁾ with their ground state (48 atoms, 12 k-points, 45-point k-mesh for the density and further k-points of its own for the field's response): 7.0 min on 16 vCPUs (AMD EPYC).", "Together these used 3.7 vCPU-hours."]}}